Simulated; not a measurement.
{"formula": "Th2Ag", "space_group": "I4/mcm", "property": "plasma frequency and Fermi velocity", "method": {"name": "r²SCAN", "program": "The DFT code and BoltzTraP2 26.3.1", "known_error": "In our tests on 28 metals, its plasma frequencies missed the measured ones by 13% in the median and were mostly too high, most of all in the magnets Fe and FeSn, at 1.7 and 2.6 times the measured."}, "notes": ["BoltzTraP2 interpolated the bands from 780 irreducible k-points. The sums over the Fermi surface are at 300 K, without spin–orbit coupling. The plasma frequency is Drude's, unscreened. All electrons are taken to have one mean free path λ, which isn't calculated. Correlations that make electrons heavier are left out."], "structure": {"cell": {"a": 7.612, "c": 5.803}, "sites": [["Th", "8h", 0.1546, 0.6546, 0], ["Ag", "4a", 0, 0, 0.25]], "relaxed_in": "r²SCAN", "starting_structure": "a measured one from the Crystallography Open Database"}, "values": {"plasma_frequency_eV": 4.04, "rms_fermi_velocity_1e5_m_per_s": 3.72, "resistivity_times_mean_free_path_1e-16_ohm_m2": 12.4, "lowest_plasma_frequency_eV": 3.55, "highest_plasma_frequency_eV": 4.87, "resistivity_times_mean_free_path_along_best_axis_1e-16_ohm_m2": 9.54, "resistivity_times_mean_free_path_along_worst_axis_1e-16_ohm_m2": 14.7}, "ground_state": {"method": "r²SCAN", "program": "dft", "energy_above_hull_meV_per_atom": 16, "magnetic_order": "none"}, "notes_on_the_results": {"notes": ["The plasma frequency is 3.55 eV in the ab plane and 4.87 along c, with a root mean square of 4.04. On their own k-mesh, these sums have 1.26 states per eV and atom at the Fermi level.", "The resistivity times λ is 14.7 × 10⁻¹⁶ Ω m² in the ab plane and 9.54 along c, with a harmonic mean of 12.4."]}, "run_times": {"this_property": ["r²SCAN single point with band energies, 2 runs (6 atoms, 256 k-points): 15 s (bands at 59 k-points) and 24 s (bands at 120 k-points) on 4 vCPUs (AMD EPYC).", "r²SCAN single point with band energies, 5 runs (6 atoms, 256 k-points): from 11 s (bands at 349 k-points) to 25 s (bands at 320 k-points) on 16 vCPUs (AMD EPYC), summing to 87 s.", "BoltzTraP2, band interpolation and Boltzmann transport, 4 runs (6 atoms): from 3 s (6 bands, 59 irreducible k-points) to 7 s (7 bands, 780 irreducible k-points) on 4 vCPUs (Intel Xeon), summing to 19 s.", "Together these used 27 vCPU-minutes."]}}